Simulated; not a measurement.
{"formula": "In4As3P", "space_group": "Pmm2", "property": "point defect", "of": {"defect": "P vacancy"}, "method": {"name": "HSE06 supercell at one k-point, with the atoms held where r²SCAN+rVV10 left them after a search in PBEsol, and corrected for its size", "program": "VASP 6.6.1, with our DFT code for the band gap and the permittivities, our DFT code for the step to the valence-band top, and pydefect 0.10.1 for the correction", "known_error": "Seven anion vacancies' levels were 0.5 eV from measured ones on average. Any check of this hybrid's levels against measurement, here or in the notes, used r²SCAN's step from the supercell's highest filled level to the valence-band top. None was repeated with the hybrid's own step, which is used here. That step is calculated in our DFT code, and is taken to be the same in VASP."}, "caution": "Some of these results are doubtful; see the notes after them.", "structure": {"cell": {"a": 4.264, "b": 8.531, "c": 6.032}, "sites": [["In", "1a", 0, 0, 0], ["In", "1b", 0, 0.5, 0.0151], ["In", "2h", 0.5, 0.2559, 0.4998], ["As", "1c", 0.5, 0, 0.2544], ["As", "2g", 0, 0.2536, 0.7538], ["P", "1d", 0.5, 0.5, 0.2532]], "relaxed_in": "r²SCAN+rVV10", "starting_structure": "a calculated one from the Materials Project"}, "values": {"host_band_gap_eV": 0.64, "stable_charges": [3, 1, -1], "further_charges_may_be_stable": true, "transition_levels": [{"charges": "+3/+1", "above_valence_band_eV": 0.15, "below_conduction_band_eV": 0.49}, {"charges": "+1/-1", "above_valence_band_eV": 0.58, "below_conduction_band_eV": 0.05}]}, "ground_state": {"method": "r²SCAN+rVV10", "program": "our DFT code", "energy_above_hull_meV_per_atom": 2, "magnetic_order": "none"}, "notes_on_the_results": {"notes": ["Charges from +3 to −3 were calculated, in a supercell of 48 atoms whose images lie 10.4 Å apart. There, at one mean-value k-point, away from Γ, VASP relaxed 21 defect structures with PBEsol, and then, with r²SCAN+rVV10, the best at each charge that the defect held. A relaxation stops, often at its first step in the second functional, once it is predicted to gain under 4 meV more in the first or 8 meV in the second, and that gain is counted. One that runs out of steps may have up to 50 meV left. The size correction (after Kumagai and Oba) uses a static permittivity of 13.7 to 14.4 by axis, from our DFT code's perturbation theory with r²SCAN. That functional gives this crystal a direct gap of only 0.36 eV, so the permittivity is a rough one, from a coarse k-mesh that avoids the points of high symmetry.", "VASP then ran HSE06 on five of the defect's structures and on the perfect cell, with the atoms held. Those are the states that were stable in r²SCAN or might become so, and the hybrid hasn't tested any other charge. The valence-band top is the perfect cell's highest level, moved by HSE06's own step from its k-point to the true top, and the gap of 0.6 eV is HSE06's by our DFT code. The step from the perfect cell's highest filled level to the valence-band top is 0.50 eV, by two HSE06 runs in our DFT code on r²SCAN+rVV10's structures: the perfect supercell at its one k-point, and the crystal's own cell on a k-mesh. Having only one k-point shifts that level, usually downwards through the exact exchange, and counting the step from it cancels that error.", "As the Fermi level rises through the gap, the defect's charge goes from +3 to +1, then −1. (+3/+1) lies 0.15 eV above the valence-band top and 0.49 eV below the conduction-band bottom. It takes more than one electron at once (negative U), and there the charge +2 lies 0.23 eV higher. (+1/−1) lies 0.58 eV above the valence-band top and 0.05 eV below the conduction-band bottom. It takes more than one electron at once, but there the charge 0 lies 0.05 eV higher by a hydrogen-like estimate, so near that a negative U isn't shown.", "Counting from the valence-band top, the study from r²SCAN+rVV10's energies, in the same gap, has (+1/−1) at 0.45 eV.", "At a charge of +3, its 4 nearest In (at first 2.56 Å away) move about 0.55 Å outwards. At a charge of +1, its 4 nearest In (at first 2.56 Å away) move by up to 0.4 Å outwards and 0.5 Å inwards. At a charge of −1, its 4 nearest In (at first 2.56 Å away) move about 0.35 Å inwards.", "That near the valence-band top, and at so high a charge, (+3/+1) may not lie in the gap at all, given the error of the correction for the cell's size.", "The level (+1/−1) lies so near the conduction-band bottom that the charge −1 may not be stable.", "The remaining notes are on the crystal's structure and ground state.", "In r²SCAN+rVV10, a gap as narrow as this crystal's is often half the real one, or less."]}, "run_times": {"this_property": ["Our DFT code, r²SCAN single point, 2 runs (8 atoms): 10 s (54 k-points) and 20 s (180 k-points) on 4 vCPUs (AMD EPYC).", "Our DFT code, r²SCAN single point with band energies (8 atoms, 108 k-points, bands at 135 k-points): 10 s on 16 vCPUs (AMD EPYC).", "Our DFT code, r²SCAN single point with band energies, 3 runs (8 atoms, 108 k-points): from 10 s (bands at 4 k-points) to 14 s (bands at 17 k-points) on 4 vCPUs (AMD EPYC), summing to 35 s.", "Our DFT code, HSE06 single point with band energies (8 atoms, 108 k-points, bands at 3 k-points): 2.3 min on 16 vCPUs (AMD EPYC).", "Our DFT code, r²SCAN DFPT permittivity and Born charges with their ground state (8 atoms, 54 k-points): 87 s on 16 vCPUs (AMD EPYC).", "Our DFT code, r²SCAN DFPT Γ-point phonons with their ground state (8 atoms, 54 k-points): 7.7 min on 16 vCPUs (AMD EPYC).", "pydefect, finite-size charge corrections, 28 runs: 2 to 3 s each on 4 vCPUs, summing to 69 s.", "Our DFT code, HSE06 single point of the perfect supercell for the step to the valence-band top (48 atoms, 1 k-point): 24 s on 16 vCPUs (Intel Xeon).", "Our DFT code, HSE06 single point with band edges for the step to the valence-band top (8 atoms, 72 k-points): 14 s on 16 vCPUs (Intel Xeon).", "Its runs, timed or not, include those on the perfect crystal, and the semilocal search for the defect's structures."]}}